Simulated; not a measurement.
{"formula": "KBr", "space_group": "Fm-3m", "property": "the electronic and static permittivities, Born charges and optical vibrations at Γ", "method": {"name": "the dielectric response, starting from the crystal as relaxed in PBEsol", "program": "our DFT code", "run_in": "PBEsol", "as_run": ["Our DFT code calculated the response to a field and the vibrations at Γ by perturbation theory in PBEsol, for the relaxed crystal."], "by_quantity": ["birefringence: PBEsol, of the electrons alone, at long wavelengths; in size", "refractive index: PBEsol, of the electrons alone, at long wavelengths"], "in_general": "Perturbation theory gives the electronic permittivity and, except in most magnets, the Born charges. Where it can't take the ground state's functional, another stands in. Harmonic vibrations give the ions' part. Against measurements, r²SCAN's electronic permittivity was typically 5% off (HSE06's 2%), at worst 31% high or 66% low, and the top frequency 3%. Across 120 crystals, r²SCAN's static permittivity was typically 4% off below 20, and 21% above. Our DFT code gives the electrons' response and force constants. A repeat uses VASP. Our own scripts take slopes where runs give only forces or Berry phases, impose symmetry and sum rules, find the modes, and apply Gonze and Lee's formulas."}, "notes": ["Our DFT code calculated the response to a field and the vibrations at Γ by perturbation theory in PBEsol, for the relaxed crystal."], "values": {"electronic_permittivity": 2.62, "static_permittivity": 5.3, "refractive_index": 1.618, "birefringence": 0, "lowest_optical_vibration_at_Γ_in_cm⁻¹": 112, "highest_vibration_at_Γ_without_the_longitudinal_shift_in_cm⁻¹": 112, "highest_vibration_at_Γ_with_the_longitudinal_shift_in_cm⁻¹": 159}, "structure": {"cell": {"a": 6.551}, "sites": [["K", "4a", 0, 0, 0], ["Br", "4b", 0.5, 0.5, 0.5]], "relaxed_in": "PBEsol", "starting_structure": "a measured one from the Crystallography Open Database"}, "notes_on_the_results": {"notes": ["Electronic permittivity ε∞, with the ions held: 2.62. Well below the gap and above the vibrations, the mean gives a refractive index of 1.618.", "Born charges in e, as means over directions: K +1.12, Br −1.12.", "Static permittivity, with the ions free and the cell held: 5.32. The ions' part comes from the vibration at 112 cm⁻¹, whose kinetic energy is 67% K and 33% Br.", "Optical vibrations at Γ, without the longitudinal shift, in cm⁻¹: 112* (×3). Those marked * are infrared-active. With the field that a long polar wave brings, the highest frequency in any direction is 159 cm⁻¹."]}, "run_times": {"this_calculation": ["Our DFT code, PBEsol DFPT Γ-point phonons, permittivity and Born charges with their ground state (2 atoms, 5×5×5 k-mesh, 6×6×6 k-mesh for the field's response in a reduced basis): 8 s on 4 vCPUs (Intel Xeon)."]}}